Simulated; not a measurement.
{"formula": "HfFeSi", "space_group": "Pnma", "property": "Bader charges", "method": {"name": "r²SCAN, with Bader's analysis of the density", "program": "our DFT code", "known_error": "In our tests on over 100 crystals, our DFT code's and VASP's mean charges of an element differed by 0.01 e in the median, and by about 0.3 e at most, in perchlorates, where our DFT code's match a calculation with all the electrons."}, "notes": ["A Bader charge is not an oxidation state: in a salt it's usually smaller, and in an alloy it also counts how the atoms share the space.", "Our own script averages the atoms' charges, and gives any maximum of the density on a bond between two like atoms of a non-metal or metalloid to those atoms.", "Electrons between the atoms, as in an electride, count as an atom's unless the density has a maximum there.", "The values leave out spin–orbit coupling.", "The remaining notes are on the crystal's structure and ground state.", "r²SCAN can give a metal moments that are too large, or that the real one lacks, and can choose the wrong order."], "values": {"mean_charges_e": {"Hf": 1.5, "Fe": -0.21, "Si": -1.3}, "mean_basin_volumes_Å3": {"Hf": 13.6, "Fe": 13.3, "Si": 17.8}}, "structure": {"cell": {"a": 6.523, "b": 3.618, "c": 7.575}, "sites": [["Hf", "4c", -0.0339, 0.25, 0.1757], ["Fe", "4c", 0.3687, 0.25, 0.9398], ["Si", "4c", 0.236, 0.25, 0.6265]], "relaxed_in": "r²SCAN", "starting_structure": "a calculated one from the Materials Project"}, "ground_state": {"method": "r²SCAN", "program": "our DFT code", "energy_above_hull_meV_per_atom": 0, "magnetic_order": "ferromagnetic"}, "run_times": {"this_property": ["Our DFT code, r²SCAN single point with Bader charges (12 atoms, 500 k-points, spin-polarised): 66 s on 16 vCPUs (AMD EPYC)."]}}